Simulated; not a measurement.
{"formula": "NaCdAs", "space_group": "Pnma", "property": "doping limits", "method": {"name": "r²SCAN supercells of the charged native defects, at one k-point, corrected for their size, and set against HSE06's band edges", "program": "VASP 6.6.1, with our DFT code for the band edges and the permittivity, and pydefect 0.10.1 for the correction", "known_error": "Where two crystals' limits differed by 0.75 eV or more, the one with the lower value had reached the higher measured carrier density in 26 of 26 p-type pairs, mostly against three oxides, and 36 of 47 n-type ones, and in wide gaps the limits can be too hopeful by 0.7 eV or more."}, "notes": ["A limit is the Fermi level at which the first of these native defects costs nothing, and says nothing of whether a dopant dissolves or is shallow."], "caution": "The crystal's structure or ground state is in some doubt; see the notes after the results.", "structure": {"cell": {"a": 7.549, "b": 4.461, "c": 8.071}, "sites": [["Na", "4c", 0.018, 0.25, 0.1741], ["Cd", "4c", 0.1507, 0.25, 0.5749], ["As", "4c", 0.2782, 0.25, 0.8912]], "relaxed_in": "r²SCAN", "starting_structure": "a measured one from the Crystallography Open Database"}, "values": {"host_band_gap_eV": 0.23, "p_type_limit_above_valence_band_eV": -0.72, "n_type_limit_below_conduction_band_eV": -0.75, "growth_for_these_limits": "the best for each doping"}, "ground_state": {"method": "r²SCAN", "program": "our DFT code", "energy_above_hull_meV_per_atom": 0, "magnetic_order": "none"}, "notes_on_the_results": {"notes": ["The limits are from vacancies of Na, Cd and As; interstitial Na, Cd and As; the antisites As on Na, As on Cd, Na on As, Cd on As, Cd on Na and Na on Cd. Net charges are in brackets, with any spin. With its electrons paired, each is taken at its usual charges, or, if it has none, at growing charges of both signs, up to one that is too great for it, and beyond 4 only as far as its ions' full charges lead. Unpaired electrons are tried where one of those states has a level for them. A listed state needn't be the defect's stable one anywhere in the gap, and at a high charge may include carriers that the host traps beside it. The supercell has 48 atoms, and its images lie 11.1 Å apart. There, at one mean-value k-point, away from Γ, VASP relaxed 80 defect structures with PBEsol, and then, with r²SCAN, each defect's best at each charge that it held. A relaxation stops, often at its first step in the second functional, once it is predicted to gain under 4 meV more in the first or 8 meV in the second, and that gain is counted. One that runs out of steps may have up to 50 meV left. The size correction (after Kumagai and Oba) uses a static permittivity of 22, from our DFT code's perturbation theory with r²SCAN. That functional gives this crystal a direct gap of only 0.09 eV, so the permittivity is a rough one, from a coarse k-mesh that avoids the points of high symmetry.", "Aligned by the mean electrostatic potential, HSE06's valence-band top lies 0.16 eV below r²SCAN's, and its conduction-band bottom 0.01 eV below r²SCAN's, whose gap is 0.08 eV with the supercell's settings. The chemical potentials are bounded by the crystal's competing phases, calculated in our DFT code with r²SCAN at 0 K. Any lower form of its own formula is ignored.", "p-type limit: −0.72 eV, counted from the valence-band top into the gap, and so inside the band. Only with the Fermi level there would the As vacancy (3+), interstitial Cd (2+) and As on Cd (3+) cost nothing. This is in the growth that favours p-type doping most, with chemical potentials, counted from the elements at 0 K, of −0.61 eV for Na, −0.44 eV for Cd and −0.48 eV for As.", "In that growth, with the Fermi level at the valence-band top, the formation energies, in the order in which the donors would pin it, are 2.15 eV for the As vacancy (3+), 1.43 eV for interstitial Cd (2+), 2.15 eV for As on Cd (3+), 1.83 eV for the As vacancy (2+, spin 1/2), 0.97 eV for Cd on Na (+), 1.98 eV for Cd on As (2+, spin 1/2), 2.13 eV for As on Na (2+), 1.07 eV for interstitial Na (+), 2.27 eV for Na on As (2+), 3.48 eV for interstitial As (3+), 1.50 eV for the As vacancy (+), 1.56 eV for As on Cd (+), 1.74 eV for Cd on As (+), 2.33 eV for interstitial As (+), 2.37 eV for As on Na (+, spin 1/2) and 2.62 eV for Na on As (+, spin 1/2). Where a defect costs more at a greater charge, by these energies it never takes that charge with the Fermi level in the gap. Around the As vacancy (3+), its 4 nearest Cd (at first 2.73 to 2.82 Å away) move about 0.35 Å outwards, and its 5 nearest Na (at first 3.01 to 3.23 Å away) move about 0.15 Å outwards.", "n-type limit: −0.75 eV, counted from the conduction-band bottom into the gap, and so inside the band. Only with the Fermi level there would the Na vacancy (−) and Na on Cd (−) cost nothing. This is in the growth that favours n-type doping most, with chemical potentials, counted from the elements at 0 K, of −0.84 eV for Na, 0.00 eV for Cd and −0.68 eV for As, in equilibrium with elemental Cd.", "In that growth, with the Fermi level at the conduction-band bottom, the formation energies, in the order in which the acceptors would pin it, are 0.75 eV for the Na vacancy (−), 0.75 eV for Na on Cd (−), 1.62 eV for the Cd vacancy (2−), 4.04 eV for Cd on As (3−), 2.88 eV for Cd on As (2−, spin 1/2), 5.78 eV for the As vacancy (4−, spin 1/2), 4.44 eV for the As vacancy (3−), 3.00 eV for As on Na (2−), 6.10 eV for As on Na (4−), 3.41 eV for the As vacancy (2−, spin 1/2), 1.99 eV for Cd on As (−), 8.16 eV for Na on As (4−), 6.52 eV for Na on As (3−, spin 1/2), 2.40 eV for the As vacancy (−), 4.94 eV for Na on As (2−), 2.68 eV for As on Na (−, spin 1/2), 2.87 eV for interstitial As (−) and 4.06 eV for Na on As (−, spin 1/2). Where a defect costs more at a greater charge, by these energies it never takes that charge with the Fermi level in the gap. Around the Na vacancy (−), its 5 nearest As (at first 3.01 to 3.23 Å away) move about 0.05 Å outwards, its 6 nearest Cd (at first 3.27 to 3.45 Å away) move about 0.1 Å inwards, and its 2 nearest Na (at first 3.60 Å away) move about 0.1 Å inwards.", "Interstitial As (2+), As on Na (4+), As on Na (3+), As on Cd (2+), Na on As (4+), Na on As (3+) and Cd on As (3+) are left out, since each doesn't hold that charge here, and takes electrons from the valence band or from distant atoms. Interstitial As (3−), interstitial As (2−) and As on Na (3−) are left out, since each doesn't hold that charge here, and gives electrons to the conduction band or to distant atoms. Whether a defect holds a charge was tested only in PBEsol or r²SCAN, so a state that is left out might be held with the Fermi level between r²SCAN's band edge and HSE06's. The p-type limit lies beyond r²SCAN's own band edge, so such a state could pin the Fermi level sooner. A hole or an electron in a wide orbital that is made of a band's own states is taken to move with that band's edge from r²SCAN to HSE06. The formation energies above include that change, which is 0.32 eV for the As vacancy (3+), 0.16 eV for the As vacancy (2+, spin 1/2), 0.32 eV for interstitial As (3+), 0.16 eV for Cd on As (2+, spin 1/2), −0.02 eV for Na on As (4−) and −0.01 eV for Na on As (3−, spin 1/2). Far inside a band, a charge state that wasn't calculated can form first. So may one that the defect doesn't hold at the band's edge. Such a limit can therefore be too hopeful, by up to about 1 eV.", "The remaining notes are on the crystal's structure and ground state.", "Learned potentials relaxed some other structures of this formula and put them higher, and DFT didn't calculate them, so one may still be lower.", "In r²SCAN, a gap as narrow as this crystal's is often half the real one, or less."]}, "run_times": {"this_property": ["Our DFT code, r²SCAN single point (12 atoms, 45 k-points): 13 s on 4 vCPUs (AMD EPYC).", "Our DFT code, HSE06 single point (12 atoms, 54 k-points): 41 s on 16 vCPUs (AMD EPYC).", "Our DFT code, HSE06 single point with band energies, 2 runs (12 atoms, 54 k-points, bands at 4 k-points): 80 to 98 s each on 16 vCPUs (AMD EPYC).", "Our DFT code, r²SCAN single point with band energies (12 atoms, 72 k-points, bands at 4 k-points): 19 s on 4 vCPUs (Intel Xeon).", "Our DFT code, r²SCAN DFPT permittivity and Born charges with their ground state (12 atoms, 45 k-points): 3.4 min on 16 vCPUs (AMD EPYC).", "Our DFT code, r²SCAN DFPT Γ-point phonons with their ground state (12 atoms, 45 k-points): 11 min on 16 vCPUs (AMD EPYC).", "pydefect, finite-size charge corrections, 117 runs: 1 to 4 s each on 4 vCPUs, summing to 4.8 min.", "Its runs, timed or not, include those on the perfect crystal, and any on an element, but not those behind its hull of competing phases."]}}